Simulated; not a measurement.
{"material": "MgIn on ZnO(000-1)", "family": "contacts to zinc oxide and gallium oxide", "design": {"semiconductor": "ZnO", "face": "(000-1)", "contact": "MgIn"}, "name": "MgIn on ZnO(000-1)", "semiconductor": "ZnO", "semiconductor_face": "(000-1)", "contact": "MgIn", "contact_structure": "relaxed from COD 1538230", "contact_space_group": "P4/mmm", "spin": "none, so any magnetic order is left out", "terminating_element": null, "segregated_element": null, "method": "Periodic cells of alternating semiconductor and contact, each with two interfaces and its own orientation of the contact, which takes the strain. The learned potential PET-MAD chose each cell's endings and arrangement. Our DFT code then relaxed all but the semiconductor's middle in r²SCAN (PAW, 480 eV). A barrier joins r²SCAN's Fermi level to the bulk's HSE06 band edges through the electrostatic potential in that middle, with spin–orbit coupling in the valence edge. It is the named face's, and the interface energy is the mean of that face's and the opposite one's. The interface energy is against the bulk semiconductor and the strained contact, whose strain energy is the learned potential's, at the chemical potentials given, which are in the middle of any range that is left free, and against the pure element for any added atoms. That with no reservoir has each cell at the potentials that favour it least, of those that the two crystals allow. A relaxation has settled once its forces are under 0.12 eV/Å and the next step promises under 0.03 eV, or once they are under 0.35 eV/Å and two steps have gained under 0.03 eV.", "check_against_measurements": {"summary": "This method failed its comparison with measurements on such contacts. Against published electron barriers of 28 contacts on ZnO and β-Ga₂O₃, it was 0.57 eV off (root mean square), and 0.28 eV too low on average. The difference between two contacts was 0.75 eV off, which is worse than the 0.25 eV of predicting none, as it makes barriers vary with the metal far more than measured ones do. Compounds and interface energies are unchecked. That comparison came before the search was made to favour stoichiometric faces, and a rerun of most of its cases was still worse than predicting none. The calculated gaps of ZnO and β-Ga₂O₃ are only 2.50 and 4.19 eV, against a measured 3.35 (as quoted in Allen's thesis, University of Canterbury, 2008) and 4.88 (as quoted by Mock et al., Physical Review B 96, 245205, 2017), so hole barriers are probably too low. So these values are this method's, and aren't known to be a real contact's.", "properties": {}}, "notes": ["on this polar face the barrier is rough, as the potential's slope in the semiconductor's middle is followed in a straight line to the face", "every interface is clean and at 0 K; the search lets the outer 3 to 4 Å of each crystal mix, which for a reactive metal can take up most or all of the contact, as that may be only 11 Å thick", "the search is short and can miss the lowest arrangement, and the barriers have no image lowering or band bending", "the k-mesh is shifted to leave out the zone's centre, so states at a band's very edge aren't sampled; a negative barrier means that the Fermi level lies in the band, and its size is rough", "VASP supplied the band edges' small steps from the k-mesh to the true extrema, and the spin–orbit shift", "in choosing the cells, any more or less O than a stoichiometric face has was priced at whichever end of the semiconductor's range of chemical potentials favours it least", "the search could add or remove outer atoms, so the element that meets the contact needn't be the one that usually ends this face"], "caution": "Some of these results are doubtful; see the notes after them.", "electron_barrier_eV": 0.16, "hole_barrier_eV": 2.34, "hse06_band_gap_eV": 2.5, "interface_energy_J_per_m2": -3.68, "interface_energy_with_no_reservoir_J_per_m2": -1.4, "values_are": "means over the cells", "cells_without_a_result": 0, "barrier_standard_error_eV": 0.27, "barrier_standard_error_is": "from the 0.27 eV by which such a contact's cells usually scatter", "chemical_potentials_against_the_elements_eV": {"Zn": -1.64, "O": -1.64, "Mg": -0.14, "In": -0.14}, "cells": [{"contact_face": "(101)", "contact_strains_percent": [3.1, 0.8], "area_angstrom2": 36.3, "formula": "In9Mg13O36Zn30", "electron_barrier_eV": 0.16, "hole_barrier_eV": 2.34, "interface_energy_J_per_m2": -3.68, "rough_electron_barrier_at_the_opposite_face_eV": -0.44, "depth_of_the_deepest_atom_whose_bonding_differs_from_the_bulks_angstrom": 5.4, "k_mesh": [6, 6, 1], "largest_force_eV_per_angstrom": 0.087, "relaxation_settled": true, "thickest_mixed_layer_angstrom": 1.0, "contact_atoms": 22, "contact_atoms_over_3.6_angstrom_from_the_semiconductors": 9, "structure_from_the_learned_potential": {"lattice_angstrom": [[6.478, 0.0, 0.0], [3.239, 5.61, 0.0], [-1.25, 2.08, 34.368]], "species": ["Mg", "In", "In", "Mg", "In", "O", "O", "Mg", "Mg", "Mg", "O", "O", "O", "O", "Zn", "Zn", "O", "O", "Zn", "Zn", "Zn", "Zn", "Zn", "Zn", "O", "O", "O", "O", "Zn", "Zn", "Zn", "Zn", "O", "O", "O", "O", "Zn", "Zn", "Zn", "Zn", "O", "O", "O", "O", "Zn", "Zn", "Zn", "Zn", "O", "O", "O", "O", "Zn", "Zn", "Zn", "Zn", "O", "O", "O", "O", "Zn", "Zn", "Zn", "Zn", "O", "O", "O", "O", "Mg", "Mg", "Zn", "Zn", "O", "O", "O", "O", "Mg", "Mg", "In", "In", "In", "In", "Mg", "Mg", "In", "In", "Mg", "Mg"], "cartesian_positions_angstrom": [[5.899, 4.298, -14.096], [4.387, 1.532, -13.993], [2.636, 4.266, -13.68], [0.932, 1.545, -13.434], [6.217, 5.716, -11.624], [1.149, 1.349, -11.447], [2.834, 4.025, -11.263], [4.525, 3.064, -11.141], [2.894, 5.892, -10.726], [1.382, 3.02, -10.421], [6.084, 3.961, -10.321], [4.356, 1.239, -10.451], [3.105, 5.832, -8.806], [1.516, 2.952, -8.354], [6.206, 3.946, -8.312], [4.587, 1.138, -8.421], [4.672, 2.939, -7.612], [3.087, 0.161, -7.589], [3.03, 4.132, -7.75], [1.327, 1.047, -7.818], [-0.008, -0.019, -5.701], [1.606, 2.827, -5.293], [3.271, 0.03, -5.585], [4.86, 2.773, -5.61], [4.875, 0.937, -4.919], [6.45, 3.765, -4.971], [1.621, 0.938, -4.934], [3.259, 3.708, -4.893], [4.858, 0.935, -2.929], [6.478, 3.74, -2.929], [1.619, 0.935, -2.929], [3.239, 3.74, -2.929], [0.0, 0.0, -2.296], [1.619, 2.805, -2.296], [3.239, 0.0, -2.296], [4.858, 2.805, -2.296], [0.0, 0.0, -0.316], [1.619, 2.805, -0.316], [3.239, 0.0, -0.316], [4.858, 2.805, -0.316], [4.858, 0.935, 0.316], [6.478, 3.74, 0.316], [1.619, 0.935, 0.316], [3.239, 3.74, 0.316], [4.858, 0.935, 2.296], [6.478, 3.74, 2.296], [1.619, 0.935, 2.296], [3.239, 3.74, 2.296], [0.0, 0.0, 2.929], [1.619, 2.805, 2.929], [3.239, 0.0, 2.929], [4.858, 2.805, 2.929], [-0.004, -0.005, 4.902], [1.618, 2.802, 4.9], [3.239, -0.004, 4.901], [4.856, 2.799, 4.904], [4.856, 0.931, 5.55], [6.477, 3.737, 5.541], [1.619, 0.932, 5.536], [3.237, 3.736, 5.543], [1.614, 0.931, 7.494], [6.481, 3.73, 7.502], [3.23, 3.733, 7.508], [4.858, 0.923, 7.517], [4.859, 2.802, 8.157], [3.244, 5.604, 8.156], [1.614, 2.794, 8.17], [6.467, 5.6, 8.175], [3.257, 5.598, 10.115], [1.622, 2.786, 10.128], [4.86, 2.803, 10.119], [6.46, 5.597, 10.136], [4.868, 0.919, 10.718], [3.232, 3.734, 10.728], [6.489, 3.72, 10.826], [1.605, 0.931, 10.832], [6.474, 3.733, 12.785], [1.629, 0.922, 12.792], [3.261, 3.736, 12.967], [4.87, 0.933, 12.953], [8.031, 2.768, 15.388], [6.435, 5.568, 15.343], [4.859, 2.789, 15.403], [9.675, 5.588, 15.454], [6.26, 1.8, 17.996], [4.775, 4.58, 17.887], [3.107, 1.812, 17.871], [7.909, 4.57, 18.042]]}, "structure_relaxed_in_r2scan": {"lattice_angstrom": [[6.478, 0.0, 0.0], [3.239, 5.61, 0.0], [-1.284, 1.965, 34.566]], "species": ["Mg", "In", "In", "Mg", "In", "O", "O", "Mg", "Mg", "Mg", "O", "O", "O", "O", "Zn", "Zn", "O", "O", "Zn", "Zn", "Zn", "Zn", "Zn", "Zn", "O", "O", "O", "O", "Zn", "Zn", "Zn", "Zn", "O", "O", "O", "O", "Zn", "Zn", "Zn", "Zn", "O", "O", "O", "O", "Zn", "Zn", "Zn", "Zn", "O", "O", "O", "O", "Zn", "Zn", "Zn", "Zn", "O", "O", "O", "O", "Zn", "Zn", "Zn", "Zn", "O", "O", "O", "O", "Mg", "Mg", "Zn", "Zn", "O", "O", "O", "O", "Mg", "Mg", "In", "In", "In", "In", "Mg", "Mg", "In", "In", "Mg", "Mg"], "cartesian_positions_angstrom": [[5.949, 4.313, -14.176], [4.46, 1.509, -14.03], [2.71, 4.215, -13.629], [0.946, 1.505, -13.418], [6.202, 5.712, -11.659], [1.13, 1.33, -11.428], [2.831, 3.998, -11.198], [4.51, 3.046, -11.122], [2.883, 5.87, -10.703], [1.365, 3.0, -10.408], [6.071, 3.965, -10.358], [4.344, 1.216, -10.475], [3.064, 5.833, -8.78], [1.484, 2.942, -8.364], [6.184, 3.956, -8.329], [4.552, 1.133, -8.444], [4.652, 2.937, -7.635], [3.062, 0.164, -7.594], [3.002, 4.119, -7.757], [1.272, 1.049, -7.756], [0.004, -0.001, -5.665], [1.613, 2.832, -5.322], [3.274, 0.033, -5.603], [4.854, 2.785, -5.633], [4.877, 0.945, -4.92], [6.454, 3.762, -4.963], [1.639, 0.947, -4.906], [3.261, 3.72, -4.888], [4.858, 0.935, -2.929], [6.478, 3.74, -2.929], [1.619, 0.935, -2.929], [3.239, 3.74, -2.929], [0.0, 0.0, -2.296], [1.619, 2.805, -2.296], [3.239, 0.0, -2.296], [4.858, 2.805, -2.296], [0.0, 0.0, -0.316], [1.619, 2.805, -0.316], [3.239, 0.0, -0.316], [4.858, 2.805, -0.316], [4.858, 0.935, 0.316], [6.478, 3.74, 0.316], [1.619, 0.935, 0.316], [3.239, 3.74, 0.316], [4.858, 0.935, 2.296], [6.478, 3.74, 2.296], [1.619, 0.935, 2.296], [3.239, 3.74, 2.296], [0.0, 0.0, 2.929], [1.619, 2.805, 2.929], [3.239, 0.0, 2.929], [4.858, 2.805, 2.929], [-0.003, -0.002, 4.909], [1.62, 2.806, 4.903], [3.243, -0.001, 4.903], [4.858, 2.802, 4.911], [4.856, 0.932, 5.538], [6.479, 3.74, 5.526], [1.621, 0.934, 5.52], [3.236, 3.737, 5.53], [1.622, 0.936, 7.49], [6.483, 3.74, 7.502], [3.228, 3.734, 7.51], [4.853, 0.927, 7.523], [4.863, 2.808, 8.111], [3.248, 5.611, 8.118], [1.61, 2.795, 8.156], [6.465, 5.604, 8.161], [3.265, 5.61, 10.079], [1.621, 2.794, 10.126], [4.868, 2.82, 10.095], [6.463, 5.612, 10.152], [4.883, 0.937, 10.638], [3.244, 3.751, 10.642], [6.485, 3.729, 10.809], [1.594, 0.936, 10.817], [6.489, 3.762, 12.778], [1.648, 0.95, 12.793], [3.213, 3.719, 12.908], [4.814, 0.935, 12.897], [7.982, 2.779, 15.479], [6.384, 5.573, 15.406], [4.854, 2.802, 15.396], [9.677, 5.597, 15.448], [6.286, 1.745, 18.064], [4.823, 4.598, 17.951], [3.142, 1.785, 17.938], [7.923, 4.546, 18.127]]}}], "notes_on_the_results": {"notes": ["in cell 1 one or more of the contact's atoms have at least four O neighbours, as in their oxide, which the mixed layer's thickness can miss; the barrier is that of this reacted interface", "in cell 1 the two interfaces together hold much more O than the semiconductor's formula gives, as the search could add and remove atoms; a real contact with less O to draw on could have another barrier", "at electron barriers under 0.37 eV the Fermi level is inside r²SCAN's own conduction band, whose electrons may hold the barrier up", "a negative interface energy may mean that the two crystals gain by reacting, or may come from where a free chemical potential was put in its range. The barrier is that of the arrangements found, and another search could give a different one", "the search could add or remove atoms at the chemical potentials given, as if from a reservoir, and the interface energy includes what that gained; had the two crystals been their only source, with pure elements left over, the same cells would give −1.40 J/m², or less if those elements reacted in turn"]}, "run_times": ["structure search with the learned potential PET-MAD (88 atoms): 555 s on 16 vCPUs (AMD EPYC).", "r²SCAN relaxation in our DFT code (88 atoms): 47 s on 16 vCPUs (Intel Xeon).", "r²SCAN single point in our DFT code (88 atoms): 370 s on 16 vCPUs (Intel Xeon)."]}